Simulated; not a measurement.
{"formula": "BaSr2PbS4", "space_group": "Imma", "property": "relaxed structure and formation energy", "method": {"name": "r²SCAN+rVV10", "program": "dft"}, "notes": ["A learned potential took the relaxation's first steps, and DFT finished it. No distortion of lower symmetry was looked for, except any that an order of spins or orbitals brings, so the crystal may be unstable against one.", "The values with spin–orbit coupling rest on a further run, with no atom moved. All the others leave it out. In our tests on four compounds of Pb, formation energies lay 0.12 eV per atom below measured enthalpies on average without the coupling, and 0.03 below with it.", "The hull is built from a list of measured and predicted phases of these elements, in the same method. Most of those were relaxed by a learned potential and then loosely by DFT, which in a few left the potential's cell as it was.", "Without spin–orbit coupling, which lowers free atoms of Tl, Pb, Bi and Po, the cohesive energy is too high.", "A label such as Sr1 counts that element's sites, in the structure's order.", "The formation energy is relative to bcc Ba, fcc Sr (ferromagnetic in r²SCAN+rVV10, unlike the real metal; the moments lower that metal by about 8 meV per Sr atom), fcc Pb and orthorhombic S₈.", "Our list of phases has no other structure of this formula, so none was compared.", "The gap in r²SCAN+rVV10 is typically 20 to 30% too narrow, by our tests.", "With spin–orbit coupling a gap in r²SCAN+rVV10 is usually too narrow, so it needn't be nearer the real one than the gap without."], "structure": {"cell": {"a": 8.622, "b": 8.634, "c": 12.19}, "sites": [["Ba", "4c", 0.25, 0.25, 0.25], ["Sr", "4a", 0, 0, 0], ["Sr", "4d", 0.25, 0.25, 0.75], ["Pb", "4b", 0, 0, 0.5], ["S", "8h", 0, 0.0101, 0.7509], ["S", "8i", 0.2483, 0.25, 0.9951]], "relaxed_in": "r²SCAN+rVV10", "before_relaxation": {"source": "a calculated one from the Alexandria database", "space_group": "Imma", "cell": {"a": 8.701, "b": 8.705, "c": 12.303}, "sites": [["Ba", "4c", 0.25, 0.25, 0.25], ["Sr", "4a", 0, 0, 0], ["Sr", "4d", 0.25, 0.25, 0.75], ["Pb", "4b", 0, 0, 0.5], ["S", "8h", 0, 0.0104, 0.751], ["S", "8i", 0.2475, 0.25, 0.9949]]}}, "values": {"formation_energy_eV_per_atom": -2.007, "energy_above_hull_meV_per_atom": 24, "cohesive_energy_eV_per_atom": 4.7, "band_gap_eV": 2.72, "gap_is_direct": false, "least_direct_gap_eV": 2.87, "density_g_per_cm3": 4.74, "volume_Å3_per_atom": 28.36, "magnetic_order": "none", "formation_energy_with_spin_orbit_eV_per_atom": -1.975, "band_gap_with_spin_orbit_eV": 2.47, "least_direct_gap_with_spin_orbit_eV": 2.47, "dimensions_of_bonding": 3, "is_polar": false, "nearest_neighbours_Å": {"Sr–S": 2.99, "Pb–S": 3.06, "Ba–S": 3.11}, "neighbours": {"Ba": "6 S at 3.11 Å [BaS₆ octahedron]", "Sr1": "6 S at 3.04 Å [SrS₆ octahedron]", "Sr2": "6 S at 2.99 Å [SrS₆ octahedron]", "Pb": "6 S at 3.06 Å [PbS₆ octahedron]", "S1": "3 Sr (2 at 2.99 and 1 at 3.04 Å), 1 Pb at 3.06 Å and 2 Ba at 3.11 Å", "S2": "3 Sr (1 at 2.99 and 2 at 3.04 Å), 2 Pb at 3.06 Å and 1 Ba at 3.11 Å"}, "lowest_mixture_of_other_formulas": [{"formula": "Sr3PbS4", "space_group": "Pm-3m", "share_of_atoms": 0.5, "formation_energy_eV_per_atom": -2.042, "structure_is_from": "our own calculations"}, {"formula": "BaS", "space_group": "Fm-3m", "share_of_atoms": 0.25, "formation_energy_eV_per_atom": -2.448, "structure_is_from": "the Materials Project"}, {"formula": "SrPbS2", "space_group": "P4/mmm", "share_of_atoms": 0.25, "formation_energy_eV_per_atom": -1.591, "structure_is_from": "OQMD"}], "energy_above_that_mixture_meV_per_atom": 24}, "notes_on_the_results": {"notes": ["Through its 6 S, Ba shares edges with 2 Ba, 6 Sr and 4 Pb, and corners with 6 Sr. Through its 6 S, Sr1 shares edges with 4 Ba, 6 Sr and 2 Pb, and corners with 6 Pb. Through its 6 S, Sr2 shares edges with 2 Ba, 6 Sr and 4 Pb, and corners with 6 Ba. Through its 6 S, Pb shares edges with 4 Ba, 6 Sr and 2 Pb, and corners with 6 Sr.", "No moments survive from a start with parallel spins.", "The band gap is indirect, from the zone-boundary point k = (0.5, 0, 0.5) to Γ. The least direct gap lies at the zone-boundary point k = (0.5, 0, 0.5). Here k is in the reciprocal axes of the conventional cell."], "on_the_method": {"known_error": "On compounds with a large volume per atom in our tests, it missed measured formation enthalpies by 0.06 eV per atom and volumes by 1.7% on average. Its competing phases and elements may have used any of our builds. Put on one zero, their energies agreed within 0.13 meV per atom in nine of ten, but about one magnetic run in fifty ended in another state."}}, "run_times": {"relaxation_and_ground_state": ["The learned potential PET-MAD, first guess at the structure, which DFT may not use (16 atoms): 13 s on 4 vCPUs (AMD EPYC).", "r²SCAN+rVV10 single point, 2 runs (16 atoms): 15 s (16 k-points) and 26 s (3×3×3 k-mesh, spin-polarised) on 4 vCPUs (Intel Xeon).", "r²SCAN+rVV10 relaxation, 2 runs (16 atoms): 9 s (3×3×3 k-mesh, 5 steps) and 15 s (108 k-points, 2 steps) on 16 vCPUs (Intel Xeon).", "r²SCAN+rVV10 single point with band energies, 3 runs (16 atoms, 3×3×3 k-mesh): from 10 s (bands at 15 k-points) to 18 s (bands at 56 k-points) on 16 vCPUs (Intel Xeon), summing to 40 s.", "r²SCAN+rVV10+SOC single point with band energies, 2 runs (16 atoms, 16 k-points): 17 s (bands at 10 k-points) and 20 s (with a search for the band edges over many further k-points) on 16 vCPUs (Intel Xeon).", "Together these used 31 vCPU-minutes."]}}